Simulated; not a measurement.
{"formula": "MgRh6Zn", "space_group": "C2/m", "property": "Bader charges", "method": {"name": "r²SCAN, with Bader's analysis of the density", "program": "our DFT code", "known_error": "In our tests on over 100 crystals, our DFT code's and VASP's mean charges of an element differed by 0.01 e in the median, and by about 0.3 e at most, in perchlorates, where our DFT code's match a calculation with all the electrons."}, "notes": ["Sites are numbered by element in the order of the structure's list, and are given only where an element's atoms differ by 0.05 e or more.", "A Bader charge is not an oxidation state: in a salt it's usually smaller, and in an alloy it also counts how the atoms share the space.", "Our own script averages the atoms' charges, and gives any maximum of the density on a bond between two like atoms of a non-metal or metalloid to those atoms.", "Electrons between the atoms, as in an electride, count as an atom's unless the density has a maximum there."], "structure": {"cell": {"a": 8.524, "b": 3.814, "c": 7.63, "beta": 116.6}, "sites": [["Mg", "2a", 0, 0, 0], ["Rh", "4i", 0.2492, 0, 0.8726], ["Rh", "4i", 0.2504, 0, 0.3768], ["Rh", "4i", 0.4991, 0, 0.254], ["Zn", "2c", 0, 0, 0.5]], "relaxed_in": "r²SCAN", "starting_structure": "a calculated one from the Alexandria database"}, "values": {"mean_charges_e": {"Mg": 1.61, "Rh": -0.35, "Zn": 0.5}, "charges_of_unlike_sites_e": {"Rh1": -0.47, "Rh2": -0.28, "Rh3": -0.3}, "mean_basin_volumes_Å3": {"Mg": 4.8, "Rh": 15.9, "Zn": 10.4}}, "ground_state": {"method": "r²SCAN", "program": "our DFT code", "energy_above_hull_meV_per_atom": 36, "magnetic_order": "none"}, "run_times": {"this_property": ["Our DFT code, r²SCAN single point with Bader charges (8 atoms, 882 k-points): 15 s on 16 vCPUs (AMD EPYC)."]}}